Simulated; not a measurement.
{"formula": "ZnIn2", "space_group": "Fm-3m", "property": "relaxed structure and formation energy", "method": {"name": "r²SCAN", "program": "dft", "known_error": "On alloys and other crystals with few anions or none in our tests, it missed measured formation enthalpies by 0.05 eV per atom and volumes by 1.5% on average. Its competing phases and elements may have used any of our builds. Put on one zero, their energies agreed within 0.13 meV per atom in nine of ten, but about one magnetic run in fifty ended in another state."}, "notes": ["A learned potential took the relaxation's first steps, and DFT finished it. No distortion of lower symmetry was looked for, except any that an order of spins or orbitals brings, so the crystal may be unstable against one.", "The hull is built from a list of measured and predicted phases of these elements, in the same method. Most of those were relaxed by a learned potential and then loosely by DFT, which in a few left the potential's cell as it was.", "The states at the Fermi level are averaged over about 0.1 eV.", "The formation energy is relative to hcp Zn and tetragonal In."], "values": {"formation_energy_eV_per_atom": -0.011, "energy_above_hull_meV_per_atom": 2, "cohesive_energy_eV_per_atom": 2.1, "band_gap_eV": 0.0, "states_at_fermi_level_per_eV_per_atom": 0.35, "unenhanced_sommerfeld_coefficient_mJ_per_K2_per_mol_of_atoms": 0.82, "density_g_per_cm3": 7.0, "volume_Å3_per_atom": 23.34, "magnetic_order": "none", "dimensions_of_bonding": 3, "is_polar": false, "nearest_neighbours_Å": {"Zn–In": 2.83}, "neighbours": {"Zn": "8 In at 2.83 Å [cube]", "In": "4 Zn at 2.83 Å and 6 In at 3.27 Å"}, "lowest_mixture_of_other_formulas": [{"formula": "In", "space_group": "Cmce", "share_of_atoms": 0.667, "formation_energy_eV_per_atom": -0.019, "lies_below_the_elements_reference": true, "structure_is_by_analogy": true}, {"formula": "Zn", "share_of_atoms": 0.333}], "energy_above_that_mixture_meV_per_atom": 2}, "structure": {"cell": {"a": 6.542}, "sites": [["Zn", "4a", 0, 0, 0], ["In", "8c", 0.25, 0.25, 0.25]], "relaxed_in": "r²SCAN", "before_relaxation": {"source": "a calculated one from the Alexandria database", "space_group": "Fm-3m", "cell": {"a": 6.651}, "sites": [["Zn", "4a", 0, 0, 0], ["In", "8c", 0.25, 0.25, 0.25]]}}, "notes_on_the_results": {"notes": ["Learned potentials relaxed some other structures of this formula and put them higher, and DFT didn't calculate them, so one may still be lower. The nearest are in space groups I4/mcm, Cm and P-3m1, and are estimated to lie about 30, 70 and 80 meV per atom higher.", "The relaxed crystal is itself among the listed phases, one from Alexandria.", "No lower state came from starting with parallel spins."]}, "run_times": {"relaxation_and_ground_state": ["The learned potential PET-MAD, first guess at the structure, which DFT may not use (3 atoms): 15 s on 4 vCPUs (AMD EPYC).", "r²SCAN single point, 4 runs (3 atoms): from 3 s (8×8×8 k-mesh, light settings) to 8 s (8×8×8 k-mesh, spin-polarised, light settings) on 4 vCPUs (Intel Xeon), summing to 19 s.", "r²SCAN relaxation, 2 runs (3 atoms, 4 steps): 6 s (8×8×8 k-mesh) and 10 s (15×15×15 k-mesh) on 4 vCPUs (Intel Xeon).", "r²SCAN single point with band energies (3 atoms, 9×9×9 k-mesh, bands at 108 k-points): 6 s on 4 vCPUs (Intel Xeon).", "Together these used 3.7 vCPU-minutes."]}}